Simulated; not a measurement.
{"step": "AlH(CH3)2* → Al(CH3)2* + H*", "face": "CoAl(110)", "about": "Part of a network of reactions for the thermal atomic layer deposition of CoAl on itself. The slab was cut from the crystal at rev-vdW-DF2's lattice (a = 2.839 Å), and is 6.2 Å thick, with its lowest 50% of atoms held and Al and Co outermost. It's the face that NiAl and RhAl have lowest in rev-vdW-DF2, and its surface energy is 5% above that of CoAl's own lowest, (210), at the middle of the film's range of chemical potentials. In rev-vdW-DF2's tests of this slab with Cl, CO and an adatom, a finer k-mesh than the energies' moved an energy of adsorption by up to 0.02 eV (0.8%), a wider cell (where the site was the same) by 0.006 eV (0.3%), and more held layers by 0.04 eV (1.9%), where the percentages are of those energies' mean size. The clean slab has no moment in rev-vdW-DF2, but r²SCAN+rVV10 has a magnetic state that is 41 meV an atom lower, which isn't used.", "method": "Plane-wave PAW DFT in our DFT code. rev-vdW-DF2 made the structures and vibrations, from starts that learned potentials proposed, and r²SCAN+rVV10, optB88-vdW and RPBE are single points on those structures. optB88-vdW is close kin to rev-vdW-DF2, so their agreement shows little, and RPBE has no dispersion, so it binds large fragments too weakly. A star marks what is adsorbed. Each fragment is alone in its cell on a clean face, where a film that grows is crowded and rough. Energies are electronic, with no zero-point energy unless they say so. The slab is Al32Co32, with its lowest 32 atoms held, in a cell of 0.91 nm² by 22.5 Å, with a dipole correction. Its k-mesh is 2×2 shifted for structures and 3×3 shifted for energies, which are extrapolated from a Gaussian smearing of 0.2 eV. Each energy had a search for lower electronic states. rev-vdW-DF2's also tested for a magnet, and the other methods have spin only where it found one. Wavenumbers are with the slab held still, so by the reduced mass the stretch of a bond to one of its atoms is too low, by up to about half where that atom is much the lighter. Reactants and products are each at their lowest found, and apart, from runs that aren't among those timed here. For a metal complex that any cycle doses, a whole silane, H2, O2, O3 and N2O, that is only among the forms in which it lands from the gas. Free molecules and solids were relaxed in rev-vdW-DF2 too, in cells and meshes of their own, and each method has one cutoff for them and the slab. Atoms count as bonded within 1.22 times the sum of their covalent radii plus 0.1 Å, and hollows of different stacking aren't told apart.", "search": "The learned potential PET-MAD began 18 scans and 40 guesses with the bonds half made, and refined the lowest, which it also tried at 24 other places. Another learned potential climbed from 32 copies of the lowest tops. DFT tried 2 of the lowest paths, and a lower one may exist. Moves between sites and conformers are taken to be faster than the step. One calculator jumped between all these structures, which is the likely cause of any warning on its trajectory's energy.", "known_errors": ["Against 15 barriers of small molecules on Ru, Rh, Ir and NiAl, derived from measurements (three are those of functionals that match molecular beams, one of them RPBE), the mean absolute error was 0.41 eV (46% of the mean size) in rev-vdW-DF2, 0.50 (55%) in r²SCAN+rVV10, 0.35 (39%) in optB88-vdW and 0.16 (18%) in RPBE. On average rev-vdW-DF2 put the 7 from the gas 0.56 eV (77%) too low, the 5 splittings on the surface 0.29 eV (31%) too low and the 3 recombinations 0.28 eV (22%) too high. In rev-vdW-DF2, 29 differences between them of over 0.2 eV (0.87 on average) were 58% off, and 86% had the right sign. So rev-vdW-DF2 missed our pass mark (0.2 eV and 25%, with differences under 50% off and 85% right in sign). RPBE met it. Trends between faces are barely tested. No measured case had a halogen, a precursor or a large ligand, or was on Mo or a silicide.", "In all 26 whole reactions that were checked against tabulated enthalpies (of metal halides, carbonyls and RuO₄), all four methods put the way from the gaseous precursor to the film too far uphill, by a mean 1.6 to 1.9 eV a molecule (47% to 57% of the mean size). Their spread doesn't show this error, and how it's shared among the steps is unknown.", "A random 162 steps were searched again on PET-MAD alone, about three times as hard and from another seed. In rev-vdW-DF2 its top was over 0.1 eV lower (about 14% of a typical barrier) in 24, and that much higher in 11. Only 10 of the lower ones were converged saddles that lead to the products, and those were at most 0.5 eV lower.", "As a test of the program alone, VASP made r²SCAN+rVV10 single points on the same structures for 1099 steps of smaller fragments without spin. Its barriers differed from our DFT code's by a mean 0.004 eV (0.6% of their mean size), and by at most 0.03."], "outcome": "The top is a saddle that was converged on DFT's forces, with a negative curvature along its mode. DFT relaxations from its two sides gave the structures before and after it. Those could stop at 0.05 eV/Å, so either may be a shelf and no true minimum.", "top_above_the_reactants_eV": {"rev-vdW-DF2": 0.03, "r²SCAN+rVV10": 0.04, "optB88-vdW": 0.04, "RPBE": 0.02, "range": "0.02 eV, of values near zero (0.01 eV without RPBE)"}, "top_above_the_free_molecule_eV": {"rev-vdW-DF2": -2.53, "r²SCAN+rVV10": -2.82, "optB88-vdW": -2.44, "RPBE": -1.8, "range": "1.02 eV, 43% of their mean size (0.38 eV without RPBE)", "signs": "agree"}, "reaction_energy_eV": {"rev-vdW-DF2": -0.03, "r²SCAN+rVV10": 0.01, "optB88-vdW": -0.01, "RPBE": -0.04, "range": "0.05 eV, of values near zero (0.04 eV without RPBE)", "signs": "too near zero to tell"}, "rates": {"about": "By transition-state theory, at kT/h over the highest in free energy of the top and the two sides, with no tunnelling, diffusion or count of equivalent paths. Where two fragments meet, a constant is per site, and is to be multiplied by both coverages. The adsorbate's atoms vibrate harmonically on a rigid slab, with imaginary modes and those under 50 cm⁻¹ raised to that, which understates the entropy of what is loosely bound.", "°C": [200, 300, 400], "forward": {"rev-vdW-DF2_zero_point_change_to_the_top_eV": -0.05, "rev-vdW-DF2_prefactor_over_the_top_at_300_°C_per_s": "1.2e+13", "log10_rate_constant_per_s": {"rev-vdW-DF2": [13.0, 13.1, 13.1], "r²SCAN+rVV10": [13.0, 13.1, 13.1], "optB88-vdW": [13.0, 13.1, 13.1], "RPBE": [13.0, 13.1, 13.1], "range": [0.0, 0.0, 0.0], "range_without_RPBE": [0.0, 0.0, 0.0]}}, "backward": {"rev-vdW-DF2_zero_point_change_to_the_top_eV": -0.03, "rev-vdW-DF2_prefactor_over_the_top_at_300_°C_per_s": "6.7e+12", "log10_rate_constant_per_s": {"rev-vdW-DF2": [12.2, 12.4, 12.5], "r²SCAN+rVV10": [12.6, 12.7, 12.8], "optB88-vdW": [12.4, 12.6, 12.7], "RPBE": [12.1, 12.3, 12.5], "range": [0.5, 0.4, 0.3], "range_without_RPBE": [0.4, 0.3, 0.3]}}, "from_the_gas": {"about": "Of an ideal gas that is trapped at every collision, and then either leaves or takes this step, on 15 sites a nm².", "collisions_per_site_and_s_at_10_Pa": [11000.0, 9600.0, 8900.0], "log10_chance_per_collision": {"rev-vdW-DF2": [0.0, 0.0, 0.0], "r²SCAN+rVV10": [0.0, 0.0, 0.0], "optB88-vdW": [0.0, 0.0, 0.0], "RPBE": [0.0, 0.0, 0.0], "range": [0.0, 0.0, 0.0], "range_without_RPBE": [0.0, 0.0, 0.0]}}}, "in_rev-vdW-DF2": {"apart": {"AlH(CH3)2*": "Al to 2 Al and 2 Co; H to 1 Co", "Al(CH3)2*": "Al to 2 Al and 2 Co", "H*": "H to 2 Co"}, "along_the_path": {"before": {"eV_against_the_top_on_the_structures_mesh": -0.03, "parting_Al1–H10_Å": 1.98, "bonded": "Al to 2 Al and 2 Co; H to 1 Co"}, "top": {"eV_against_the_top_on_the_structures_mesh": 0.0, "parting_Al1–H10_Å": 2.33, "bonded": "Al to 2 Al and 2 Co; H to 1 Co"}, "after": {"eV_against_the_top_on_the_structures_mesh": -0.11, "parting_Al1–H10_Å": 3.08, "bonded": "Al to 2 Al and 2 Co; H to 2 Co"}}, "at_the_top": {"bonds_to_the_slab_Å": {"Al1–Co(s)": [2.5, 2.62], "Al1–Al(s)": [2.87, 2.88], "H10–Co(s)": [1.54]}, "own_bonds_Å": {"Al1–C2": 1.99, "Al1–C6": 1.99}, "bader_charge_e": 0.18, "bader_charges_e": {"Al1": 1.97, "C2": -0.71, "C6": -0.71}, "work_function_eV": {"clean": 5.0, "with_it": 4.96}, "d_band_centre_of_the_bonded_atoms_when_clean_eV": -0.72, "largest_move_of_a_slab_atom_Å": 0.1, "wavenumbers_cm-1": "385i 57 64 67 96 106 145 154 154 217 225 551 558 573 615 633 707 1164 1173 1379 1382 1387 1396 1704 2903 2903 2974 2975 2982 2983", "structure_Å": "Al1 0.00 0.00 1.99; C2 -1.37 0.89 3.12; H3 -0.83 1.51 3.87; H4 -2.11 1.54 2.64; H5 -1.93 0.12 3.67; C6 1.33 -0.95 3.13; H7 1.82 -0.19 3.78; H8 2.13 -1.52 2.64; H9 0.78 -1.65 3.78; H10 1.08 1.90 1.17; Al(s) -1.73 1.08 -0.04; Al(s) 1.59 -1.27 -0.03; Co(s) 0.79 1.10 -0.11; Co(s) -0.87 -1.23 -0.16"}}, "doubts": ["Some of these results are doubtful; see the notes after them."], "notes_on_the_results": {"doubts": ["On PET-MAD the molecule broke as it landed in 37 of 112 tries, so it probably also has a faster way to split than this one."]}, "run_times": ["a search for a fragment's poses with the learned potential PET-MAD (74 atoms): 850 s on 16 vCPUs (AMD EPYC).", "a search for a step's saddles with the learned potential PET-MAD (74 atoms): 932 s on 16 vCPUs (AMD EPYC).", "rev-vdW-DF2 search for a saddle and its ends in our DFT code, with the learned potential PET-MAD choosing the steps (74 atoms): 302 s on 16 vCPUs (AMD EPYC).", "rev-vdW-DF2 relaxation of a slab in our DFT code (64 atoms): 17 s on 16 vCPUs (AMD EPYC).", "rev-vdW-DF2 single point on a slab in our DFT code, with a search for lower electronic states, 3 runs (64 to 74 atoms): 11 to 506 s each on 16 vCPUs (AMD EPYC, Intel Xeon).", "r²SCAN+rVV10 single point on a slab in our DFT code, with a search for lower electronic states, 2 runs (64 to 74 atoms): 62 to 120 s each on 16 vCPUs (AMD EPYC).", "optB88-vdW single point on a slab in our DFT code, with a search for lower electronic states, 2 runs (64 to 74 atoms): 23 to 44 s each on 16 vCPUs (AMD EPYC).", "RPBE single point on a slab in our DFT code, with a search for lower electronic states, 2 runs (64 to 74 atoms): 15 to 32 s each on 16 vCPUs (AMD EPYC).", "searches for saddles and their ends with a learned potential, and not DFT (74 atoms): 31 s on one shared H100.", "rev-vdW-DF2 force constants of an adsorbate by finite differences in our DFT code, 2 runs (74 atoms): 202 to 336 s each on 16 vCPUs (AMD EPYC)."]}